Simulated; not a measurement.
{"formula": "Na2SrOsO6", "space_group": "P2_1/c", "property": "Bader charges", "method": {"name": "r²SCAN, with Bader's analysis of the density", "program": "our DFT code", "known_error": "In our tests on over 100 crystals, our DFT code's and VASP's mean charges of an element differed by 0.01 e in the median, and by about 0.3 e at most, in perchlorates, where our DFT code's match a calculation with all the electrons."}, "notes": ["A Bader charge is not an oxidation state: in a salt it's usually smaller, and in an alloy it also counts how the atoms share the space.", "Our own script averages the atoms' charges, and gives any maximum of the density on a bond between two like atoms of a non-metal or metalloid to those atoms.", "The values leave out spin–orbit coupling.", "The remaining notes are on the crystal's structure and ground state.", "The gap in r²SCAN is typically 20 to 30% too narrow, by our tests."], "structure": {"cell": {"a": 5.593, "b": 5.93, "c": 9.835, "beta": 124.3}, "sites": [["Na", "4e", 0.2264, 0.0468, 0.7343], ["Sr", "2a", 0, 0, 0], ["Os", "2d", 0.5, 0, 0.5], ["O", "4e", 0.1834, 0.1567, 0.4608], ["O", "4e", 0.2765, 0.7407, 0.42], ["O", "4e", 0.3994, 0.0712, 0.2904]], "relaxed_in": "r²SCAN", "starting_structure": "a calculated one from the Alexandria database"}, "values": {"mean_charges_e": {"Na": 0.89, "Sr": 1.65, "Os": 3.02, "O": -1.08}, "mean_basin_volumes_Å3": {"Na": 8.5, "Sr": 17.0, "Os": 8.8, "O": 15.3}}, "ground_state": {"method": "r²SCAN", "program": "our DFT code", "energy_above_hull_meV_per_atom": 24, "magnetic_order": "none"}, "run_times": {"this_property": ["Our DFT code, r²SCAN single point with Bader charges (20 atoms, 150 k-points): 6 s on 16 vCPUs (AMD EPYC)."]}}